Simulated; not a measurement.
{"formula": "Mn3(AsO4)(OH)4", "space_group": "Pnma", "property": "refractive index and optical absorption", "method": {"name": "r²SCAN+U by independent particles, moved to HSE06's gap, without excitons, local fields, phonons or spin–orbit coupling", "program": "dft", "known_error": "We have no test on magnets, and in our tests on 54 other crystals with direct gaps over 1.2 eV, it missed the refractive index measured below the gap by 3% on average."}, "notes": ["In a magnet one shift for all transitions is crude, and those within an ion's own shell, which colour many such crystals, are missing.", "The onsets share the error of HSE06's gap. In our tests on 44 magnetic insulators of 3d metals, HSE06 missed the measured gap, mostly an edge of absorption, by 0.7 eV on average, and was usually too wide.", "Coordinates of k are in the reciprocal axes of the conventional cell.", "The remaining notes are on the crystal's structure and ground state.", "In our tests on oxides of divalent Mn or Ni, the gap in r²SCAN with a U was mostly too narrow, by up to 1.8 eV.", "r²SCAN+U can choose the wrong magnetic order, or give one to a crystal that really has none."], "structure": {"cell": {"a": 9.513, "b": 13.084, "c": 5.371}, "sites": [["Mn", "4a", 0, 0, 0], ["Mn", "8d", 0.0228, 0.1305, 0.4849], ["H", "8d", 0.1762, 0.1357, 0.0505], ["H", "8d", 0.2003, 0.522, 0.6966], ["As", "4c", 0.3489, 0.25, 0.5247], ["O", "4c", 0.1707, 0.25, 0.5546], ["O", "4c", 0.3995, 0.25, 0.2206], ["O", "8d", 0.0901, 0.6441, 0.1708], ["O", "8d", 0.0991, 0.5053, 0.6883], ["O", "8d", 0.143, 0.0821, 0.1592]], "relaxed_in": "r²SCAN+U (U = 1.7 eV on Mn)", "starting_structure": "a measured one from the Crystallography Open Database"}, "values": {"refractive_index_at_long_wavelengths": 1.78, "electronic_permittivity": 3.17, "refractive_index_at_589_nm": 1.82, "refractive_index_at_589_nm_by_polarisation": {"along a": 1.82, "along b": 1.79, "along c": 1.86}, "birefringence_at_long_wavelengths": 0.048, "birefringence_at_589_nm": 0.063, "abbe_number": 20, "onset_of_direct_absorption_at_1_per_μm_eV": 3.02, "onset_above_band_gap_eV": 0.04, "onset_of_direct_absorption_at_10_per_μm_eV": 3.39, "direct_absorption_at_589_nm_per_μm": 0, "efficiency_of_an_ideal_solar_cell_0.5_μm_thick_by_direct_absorption_percent": 3.5}, "measured": ["Measured: refractive index 1.801 (flinkite, at 589 nm)."], "ground_state": {"method": "r²SCAN+U", "program": "dft", "energy_above_hull_meV_per_atom": 0, "magnetic_order": "antiferromagnetic"}, "notes_on_the_results": {"notes": ["Every transition is moved up by 1.37 eV, which makes the least direct gap 3.02 eV, as in HSE06. The band gap in HSE06 is 2.98 eV, and without phonons nothing is absorbed between the two.", "The transition across r²SCAN+U's least direct gap, at the zone-boundary point k = (0.5, 0.5, 0.5), is forbidden or nearly so: its Kane energy 2|p|²/m is under 0.01 eV. No transition at that point up to 3.0 eV higher has a mean Kane energy of 1 eV.", "Some polarisation reaches 1 per μm at 3.02 eV, and at 3.19 eV all of them do, a spread of 0.16 eV. By axis, it is first reached at 3.02 eV along a, 3.15 eV along b and 3.04 eV along c. In between, the strongest absorption falls back to 1.7 per μm, at 3.16 eV.", "Up to 10 eV, the mean ε₂, smoothed by 0.1 eV, has peaks of 0.85 at 3.4 eV, 1.4 at 5.9 eV, 2.6 at 7.6 eV and 2.7 at 9.8 eV.", "Sunlight (AM1.5G) offers 2.0 mA/cm² above the band gap of 2.98 eV, of which a film 500 nm thick on a mirror, with no reflection at its front, absorbs 1.4. With only the radiative loss of a perfect absorber with that gap, a film's efficiency would be 3.5%."]}, "run_times": {"this_property": ["HSE06 single point with band energies (64 atoms, 18 k-points, bands at 7 k-points, spin-polarised): 97 s on 32 vCPUs (Intel Xeon).", "r²SCAN+U single point with independent-particle optics (64 atoms, 60 k-points, 30-point k-mesh for the optics, 443 bands, k·p interpolation between the k-points, spin-polarised): 2.4 min on 16 vCPUs (AMD EPYC).", "r²SCAN+U single point with independent-particle optics (64 atoms, 60 k-points, 1 k-point for the optics, 144 empty bands, spin-polarised): 3.6 min on 16 vCPUs (Intel Xeon).", "Together these used 2.5 vCPU-hours."]}}